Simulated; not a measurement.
{"formula": "GeSi", "crystal": "ordered SiGe", "space_group": "F-43m", "property": "how much a point defect lowers the lattice thermal conductivity", "of": {"defect": "Re on Si's site", "site": "4c (0.25, 0.25, 0.25)", "charge": -1, "unpaired_electrons": 0, "guest's_distance_from_that_site_in_r²SCAN_Å": 0.0, "masses_amu": {"Re": 186.2, "Si": 28.1}, "1e20_per_cm3_as_percent_of_the_atoms": 0.21}, "series": ["Defects on Si's site in ordered SiGe, at a charge of −1, as scatterers of heat", "Re on Si's site in ordered SiGe, at each charge, as a scatterer of heat", "Re on Si's site in different crystals, at a charge of −1, as a scatterer of heat"], "method": {"programs": "VASP 6.6.1 for the forces, phono3py 4.13 for three-phonon scattering and the Boltzmann equation, FourPhonon 1.3 for four-phonon scattering, and our own scripts for the sum over the three lowest branches, isotope scattering (by Tamura's formula), relaxations, force constants and T-matrix", "steps": ["The defect's spin and starting structure were taken from a separate search of ours in VASP, among several structures. By that search's energies in r²SCAN, set against HSE06's band edges, this is its stable charge for Fermi levels from 0.41 to 1.09 eV above the valence-band top, in a gap of 1.09 eV.", "It was relaxed in r²SCAN in supercells of 64 and 216 sites, and from r²SCAN's structure in HSE06 and in PBEsol in 64, each at that method's own lattice constants, in a uniform background charge. Since one k-point can distort a defect in the small supercell, r²SCAN relaxed it there with 4 symmetric ones, and the force that one alone then leaves was taken out of the other two methods' relaxations. Its distances and stretching constants are given for the large supercell in r²SCAN, and for the small one in the other two.", "In each of those, force constants were calculated for the guest and its first neighbours, and for any far-moved or spin-bearing atoms and their neighbours, by moves of ±0.02 Å, with symmetry used for equivalent atoms. In r²SCAN's small supercell that was done for the nearest 17 atoms, out to about the second neighbours, and every method takes the outer ones' part from there. HSE06 and PBEsol take the change from the small supercell to the large one from r²SCAN. Further out, to about 11 Å, the change in the force constants comes from the defect's strain and the pure crystal's third-order constants.", "Each phonon's rate of scattering is the T-matrix's, which holds to all orders for one defect in an endless crystal (after Mingo and others, 2010). It's averaged over the defect's orientations, multiplied by the concentration, and added to the phonon's other rates. A rate that is given for a frequency is a weighted mean over the phonons within about 12% of it, each scaled to it as the fourth power (or within about 20% and as the square, for the pure crystal's). So near a sharp resonance it can be far from the rate at that very frequency. Mass and bonds interfere, so their separate parts don't add up to the whole. A resonance here is a frequency at which one scattering channel's phase shift rises through an odd multiple of π/2, where that channel scatters as strongly as it can. It may be sharp or very broad, and is counted only if the shift goes on by at least 0.1π before it falls back. The shifts are found with the crystal's spectrum smoothed over about 0.2% of its highest frequency, so a resonance that needs a sharper feature of that spectrum, such as a flat band's edge, isn't counted. In 200 tests on coarser grids of frequencies and wavevectors, 96% gave the same result within 3%. In the others the lowest resonance moved by up to 60%, or was found on only one grid.", "The pure crystal was relaxed in each method, at 0 K and with no thermal expansion. HSE06's was relaxed in r²SCAN with the hybrid's change in the forces and stress added, as found in a supercell of 64 atoms.", "Its harmonic force constants come from moving each atom by ±0.02 Å, in r²SCAN in a supercell of 216 atoms. HSE06's and PBEsol's are those, plus the method's own difference from r²SCAN in 64 atoms. Each supercell has one k-point, away from Γ, and a cutoff of 420 eV. The host's Ge has its d shell in the PAW core. The dipoles' long-range part has VASP's Born charges in PBEsol, and the electronic permittivity in r²SCAN from our DFT code.", "Its third- and fourth-order constants were fitted to the forces in small, randomly shaken supercells, in r²SCAN and in PBEsol. HSE06 has no fit of its own. It takes r²SCAN's, with the third order multiplied by 1.01, the ratio of the two methods' cubic forces in one shaken supercell.", "The conductivity is the lattice's alone, with three-phonon, four-phonon and natural isotope scattering, and is a mean over directions unless one is named. Relaxation times were summed over a mesh of 29,791 wavevectors, except in the three lowest branches, which our own script summed over 6,000 distinct ones that crowd towards Γ. There the three- and four-phonon rates are interpolated, with the three-phonon ones near Γ calculated on meshes two and four times as fine. For longer waves than were calculated, both are taken to fall as the square of the frequency. What the full solution of the Boltzmann equation adds to the relaxation times' result was taken from a mesh of 9,261 wavevectors, and the tunnelling between branches was added."], "known_error": "This method missed our pass mark against measurements at 300 K. For 11 impurities that give few free carriers, r²SCAN's added thermal resistivity is typically off by a factor of 1.6, either way, where the mark was 1.5. The worst three are off by 2.5 to 3, and the conductivity itself typically by 22%. Of 21 pairs of their samples that differ clearly, 15 are in the right order. A twelfth impurity gave no result. It's much worse for dopants that give free carriers. For five in Si, 3C-SiC and GaN, the measured added resistivity is typically four times r²SCAN's, and can be far more, probably because the carriers' own scattering is left out. So these values aren't those of a crystal with that many free carriers. The change in the force constants is cut off beyond the nearest atoms, in every method alike. Against r²SCAN's own forces for a frozen sound wave, on ten dopants, that put the bonds' part of the scattering off by about 10% in the middle of the acoustic band, and by a typical factor of 1.5 (2.7 at worst) at the lowest frequencies tested, either way. Against published calculations of 12 defects, r²SCAN's added resistivity is within 40% for nine. For three shallow dopants it's about two to four times smaller than theirs, which we haven't explained."}, "results": {"r²SCAN": {"mean_conductivity_at_300_K_without_free_carriers_W_per_m_K": {"pure": 128, "1e17 per cm³": 126, "1e18 per cm³": 117, "1e19 per cm³": 84.3, "1e20 per cm³": 41.1, "1e21 per cm³": 15.1}, "defects_per_cm3_that_lower_it_by": {"a tenth": 1.2e+18, "half": 2.9e+19}, "with_1e20_defects_per_cm3": {"fall_at_300_K_percent": 68, "added_thermal_resistivity_at_300_K_m_K_per_kW": 16, "conductivity_at_300_K_with_part_of_the_scattering_W_per_m_K": {"the change of mass alone": 44.7, "the change of the bonds alone": 86.1}, "other_conductivities_W_per_m_K": {"at 200 K": {"pure": 194, "with_defects": 56.6}, "at 400 K": {"pure": 95.0, "with_defects": 33.8}, "at 600 K": {"pure": 61.1, "with_defects": 25.6}, "with boundaries that limit free paths to 20 nm, at 300 K": {"pure": 10.5, "with_defects": 7.65}, "with boundaries that limit free paths to 100 nm, at 300 K": {"pure": 29.5, "with_defects": 15.0}, "with boundaries that limit free paths to 1000 nm, at 300 K": {"pure": 73.1, "with_defects": 23.8}}, "below_which_half_of_the_heat_is_carried_by_relaxation_times_at_300_K": {"frequency_THz": {"pure": 2.1}, "free_path_nm": {"pure": 780}}, "mean_scattering_rates_of_phonons_at_300_K_per_ns": {"0.5 THz": {"by_the_defects": 0.055, "by_their_mass_alone": 0.049, "by_their_bonds_alone": 0.0054, "in_the_pure_crystal": 0.74}, "1 THz": {"by_the_defects": 1.2, "by_their_mass_alone": 1.1, "by_their_bonds_alone": 0.089, "in_the_pure_crystal": 1.9}, "1.5 THz": {"by_the_defects": 13, "by_their_mass_alone": 11, "by_their_bonds_alone": 0.53, "in_the_pure_crystal": 2.6}, "2 THz": {"by_the_defects": 180, "by_their_mass_alone": 150, "by_their_bonds_alone": 2.6, "in_the_pure_crystal": 4.0}, "3 THz": {"by_the_defects": 93, "by_their_mass_alone": 56, "by_their_bonds_alone": 49, "in_the_pure_crystal": 22}, "4 THz": {"by_the_defects": 60, "by_their_mass_alone": 37, "by_their_bonds_alone": 31, "in_the_pure_crystal": 33}}}, "lowest_resonance": {"frequency_THz": 2.2}, "the_guest's_neighbours": [{"to": "4 Ge", "distance_Å": 2.39, "stretching_constant_eV_per_Å2": 12.0}], "Si's_neighbours_in_the_pure_crystal": [{"to": "4 Ge", "distance_Å": 2.4, "stretching_constant_eV_per_Å2": 7.3}], "principal_stiffnesses_against_moving_that_atom_alone_eV_per_Å2": {"Re": [21.3, 21.3, 21.3], "Si in the pure crystal": [13.1, 13.1, 13.1]}}, "HSE06": {"mean_conductivity_at_300_K_without_free_carriers_W_per_m_K": {"pure": 133, "1e17 per cm³": 132, "1e18 per cm³": 121, "1e19 per cm³": 88.1, "1e20 per cm³": 43.4, "1e21 per cm³": 16.1}, "defects_per_cm3_that_lower_it_by": {"a tenth": 1.1e+18, "half": 2.9e+19}, "with_1e20_defects_per_cm3": {"fall_at_300_K_percent": 67, "added_thermal_resistivity_at_300_K_m_K_per_kW": 16, "conductivity_at_300_K_with_part_of_the_scattering_W_per_m_K": {"the change of mass alone": 47.5, "the change of the bonds alone": 86.5}, "other_conductivities_W_per_m_K": {"at 200 K": {"pure": 203, "with_defects": 60.0}, "at 400 K": {"pure": 99.5, "with_defects": 35.5}, "at 600 K": {"pure": 64.4, "with_defects": 27.0}, "with boundaries that limit free paths to 20 nm, at 300 K": {"pure": 10.7, "with_defects": 7.81}, "with boundaries that limit free paths to 100 nm, at 300 K": {"pure": 30.5, "with_defects": 15.3}, "with boundaries that limit free paths to 1000 nm, at 300 K": {"pure": 75.5, "with_defects": 24.4}}, "below_which_half_of_the_heat_is_carried_by_relaxation_times_at_300_K": {"frequency_THz": {"pure": 2.2}, "free_path_nm": {"pure": 810}}, "mean_scattering_rates_of_phonons_at_300_K_per_ns": {"0.5 THz": {"by_the_defects": 0.055, "by_their_mass_alone": 0.048, "by_their_bonds_alone": 0.0061, "in_the_pure_crystal": 0.68}, "1 THz": {"by_the_defects": 1.2, "by_their_mass_alone": 1.0, "by_their_bonds_alone": 0.1, "in_the_pure_crystal": 1.9}, "1.5 THz": {"by_the_defects": 13, "by_their_mass_alone": 11, "by_their_bonds_alone": 0.61, "in_the_pure_crystal": 2.6}, "2 THz": {"by_the_defects": 200, "by_their_mass_alone": 150, "by_their_bonds_alone": 3.0, "in_the_pure_crystal": 3.8}, "3 THz": {"by_the_defects": 97, "by_their_mass_alone": 56, "by_their_bonds_alone": 57, "in_the_pure_crystal": 22}, "4 THz": {"by_the_defects": 62, "by_their_mass_alone": 37, "by_their_bonds_alone": 34, "in_the_pure_crystal": 30}}}, "lowest_resonance": {"frequency_THz": 2.1}, "the_guest's_neighbours": [{"to": "4 Ge", "distance_Å": 2.39, "stretching_constant_eV_per_Å2": 12.3}], "Si's_neighbours_in_the_pure_crystal": [{"to": "4 Ge", "distance_Å": 2.4, "stretching_constant_eV_per_Å2": 7.7}], "principal_stiffnesses_against_moving_that_atom_alone_eV_per_Å2": {"Re": [21.6, 21.6, 21.6], "Si in the pure crystal": [13.5, 13.5, 13.5]}}, "PBEsol": {"mean_conductivity_at_300_K_without_free_carriers_W_per_m_K": {"pure": 107, "1e17 per cm³": 106, "1e18 per cm³": 97.4, "1e19 per cm³": 72.5, "1e20 per cm³": 37.5, "1e21 per cm³": 14.3}, "defects_per_cm3_that_lower_it_by": {"a tenth": 1.1e+18, "half": 3.4e+19}, "with_1e20_defects_per_cm3": {"fall_at_300_K_percent": 65, "added_thermal_resistivity_at_300_K_m_K_per_kW": 17, "conductivity_at_300_K_with_part_of_the_scattering_W_per_m_K": {"the change of mass alone": 41.9, "the change of the bonds alone": 68.7}, "other_conductivities_W_per_m_K": {"at 200 K": {"pure": 168, "with_defects": 52.0}, "at 400 K": {"pure": 77.5, "with_defects": 30.3}, "at 600 K": {"pure": 48.1, "with_defects": 22.4}, "with boundaries that limit free paths to 20 nm, at 300 K": {"pure": 9.7, "with_defects": 7.05}, "with boundaries that limit free paths to 100 nm, at 300 K": {"pure": 26.1, "with_defects": 13.5}, "with boundaries that limit free paths to 1000 nm, at 300 K": {"pure": 61.0, "with_defects": 21.4}}, "below_which_half_of_the_heat_is_carried_by_relaxation_times_at_300_K": {"frequency_THz": {"pure": 1.9}, "free_path_nm": {"pure": 840}}, "mean_scattering_rates_of_phonons_at_300_K_per_ns": {"0.5 THz": {"by_the_defects": 0.073, "by_their_mass_alone": 0.062, "by_their_bonds_alone": 0.0093, "in_the_pure_crystal": 0.9}, "1 THz": {"by_the_defects": 1.8, "by_their_mass_alone": 1.5, "by_their_bonds_alone": 0.16, "in_the_pure_crystal": 2.1}, "1.5 THz": {"by_the_defects": 30, "by_their_mass_alone": 21, "by_their_bonds_alone": 1.1, "in_the_pure_crystal": 2.7}, "2 THz": {"by_the_defects": 190, "by_their_mass_alone": 180, "by_their_bonds_alone": 13, "in_the_pure_crystal": 7.5}, "3 THz": {"by_the_defects": 75, "by_their_mass_alone": 32, "by_their_bonds_alone": 59, "in_the_pure_crystal": 34}, "4 THz": {"by_the_defects": 65, "by_their_mass_alone": 33, "by_their_bonds_alone": 49, "in_the_pure_crystal": 35}}}, "lowest_resonance": {"frequency_THz": 1.9}, "the_guest's_neighbours": [{"to": "4 Ge", "distance_Å": 2.39, "stretching_constant_eV_per_Å2": 12.2}], "Si's_neighbours_in_the_pure_crystal": [{"to": "4 Ge", "distance_Å": 2.41, "stretching_constant_eV_per_Å2": 7.2}], "principal_stiffnesses_against_moving_that_atom_alone_eV_per_Å2": {"Re": [20.7, 20.7, 20.7], "Si in the pure crystal": [12.3, 12.3, 12.3]}}}, "agreement": "At 300 K, 1e20 of these defects per cm³ lower the mean conductivity by 68% in r²SCAN, 67% in HSE06 and 65% in PBEsol. So the methods agree closely on the added resistivity, whose largest value is 1.11 times the smallest. Beside that of the Si that it replaces, the guest's mean stiffness is 63% higher in r²SCAN, 60% higher in HSE06 and 68% higher in PBEsol. In every method the change of mass alone scatters more than that of the bonds. The lowest resonance is at 2.2 THz in r²SCAN, 2.1 THz in HSE06 and 1.9 THz in PBEsol.", "structure": {"host": {"cell_in_Å": {"r²SCAN": {"a": 5.553}, "HSE06": {"a": 5.546}, "PBEsol": {"a": 5.56}}, "sites_in_r²SCAN": [["Ge", "4a", 0.0, 0.0, 0.0], ["Si", "4c", 0.25, 0.25, 0.25]], "starting_structure": "a calculated one from the Materials Project"}, "the_guest's_place_in_r²SCAN_as_fractions_of_the_cell": [0.25, 0.25, 0.25], "nearby_atoms_in_r²SCAN_in_Å_from_the_guest_with_x_along_a_and_y_in_the_plane_of_a_and_b": [["Re", 0.0, 0.0, 0.0], ["Ge", -1.38, -1.38, -1.38], ["Ge", 1.38, -1.38, 1.38], ["Ge", -1.38, 1.38, 1.38], ["Ge", 1.38, 1.38, -1.38], ["Si", 2.78, 2.78, 0.0], ["Si", -2.78, -0.01, -2.78], ["Si", 0.0, 2.78, -2.78], ["Si", 2.78, -0.01, 2.78], ["Si", 2.78, -2.78, 0.01], ["Si", -0.01, -2.78, -2.78], ["Si", 2.78, 0.0, -2.78], ["Si", -2.78, 2.78, 0.01], ["Si", -0.01, 2.78, 2.78], ["Si", -2.78, -2.78, 0.0], ["Si", 0.0, -2.78, 2.78], ["Si", -2.78, 0.0, 2.78]]}, "notes": {"on all the methods": ["These values are for this defect alone, spread at random, with no clusters or precipitates. The higher concentrations may be far more than the crystal can dissolve.", "A charged defect comes with free carriers or with other defects that balance its charge, and their own scattering is left out, as is any heat that carriers conduct. For a shallow dopant, the free carriers can scatter more than the dopant does.", "Spin–orbit coupling is left out.", "In r²SCAN, the added resistivity at 1e20 per cm³ changes by 1.5% without the finest mesh of wavevectors, by relaxation times, and by 0.8% if the second neighbours' own force constants come from the strain alone.", "The real material's atoms are disordered, which scatters phonons strongly. This ordered model conducts much better, so a defect lowers its conductivity by a larger share.", "The pure crystal's own force constants and scattering rates were calculated once beforehand, in 105 core-hours, which the runs below leave out.", "VASP prints its BRMIX warning once in a charged cell's first, rough run, since that starts from neutral atoms' density. That one is harmless."], "on PBEsol": ["Left free, it lost some of the symmetry of r²SCAN's structure in the small supercell, but gained under 1 meV by that. The single k-point lacks that symmetry too and is the likely cause, so it was relaxed again with the symmetry held, and that is the structure used."]}, "run_times": ["r²SCAN relaxation in VASP, 2 runs (64 to 216 atoms): 1,625 to 2,897 s each on 32 vCPUs (AMD EPYC, Intel Xeon).", "r²SCAN relaxation in VASP (64 atoms): 504 s on 16 vCPUs (AMD EPYC).", "r²SCAN force constants in VASP (64 atoms): 3,776 s on 16 vCPUs (AMD EPYC).", "the change in the force constants, and the supercell's stability, 4 runs: 1 to 3 s each on 4 vCPUs (AMD EPYC, Intel Xeon).", "r²SCAN force constants in VASP, 2 runs (216 atoms): 7,234 to 8,976 s each on 32 vCPUs (AMD EPYC, Intel Xeon).", "the change in the force constants, matched between the supercells, 3 runs: 1 to 2 s each on 4 vCPUs (Intel Xeon).", "the T-matrix, and the Boltzmann equation in phono3py, 3 runs: 437 to 508 s each on 16 vCPUs (AMD EPYC).", "the scattering's phase shifts, for any resonances, 3 runs: 70 to 106 s each on 16 vCPUs (AMD EPYC, Intel Xeon).", "HSE06 relaxation in VASP (64 atoms): 2,043 s on 16 vCPUs (AMD EPYC).", "HSE06 force constants in VASP (64 atoms): 6,472 s on 16 vCPUs (AMD EPYC).", "PBEsol relaxation in VASP, 2 runs (64 atoms): 168 to 208 s each on 16 vCPUs (AMD EPYC).", "PBEsol force constants in VASP (64 atoms): 596 s on 16 vCPUs (AMD EPYC)."]}